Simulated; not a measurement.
{"material": "amorphous Ge₂₇Si₂₄Se₂₆Te₂₃", "nominal_atomic_percent": {"Ge": 27.0, "Se": 26.0, "Si": 24.0, "Te": 23.0}, "how_its_cells_were_made": "A learned potential (a NEP) cooled 6 melts of about 100 atoms (starting temperature 1200 K) at 0.7 K/ps, under 0.3 GPa, and another, PET-MAD, annealed them. VASP, in r²SCAN+rVV10 without spin, then relaxed each glass's atoms and volume at 0 K. The melts were cooled under a load, which was chosen to bring six trial glasses near their measured densities. So fast a quench leaves more disorder than a real glass has, and the composition may really crystallise or unmix.", "cell": "Number 6 of 6. One cell's values scatter about the glass's.", "atoms_in_the_cell": {"Ge": 27, "Se": 26, "Si": 24, "Te": 23}, "structure": {"method": "A learned potential's quench, last relaxed in r²SCAN+rVV10 by our DFT code.", "cubic_cell_side_angstrom": 14.284, "positions_angstrom": {"Ge": [[5.77, 13.12, 3.91], [6.7, 13.65, 1.6], [0.28, 3.06, 10.73], [11.06, 5.26, 1.21], [14.04, 2.13, 5.45], [8.46, 6.89, 10.3], [3.7, 2.31, 5.5], [13.73, 9.93, 12.75], [13.69, 5.95, 2.49], [1.54, 13.57, 0.41], [5.99, 11.78, 7.92], [9.25, 0.21, 8.7], [5.21, 12.69, 12.88], [3.83, 1.24, 11.78], [2.87, 1.05, 3.57], [9.19, 2.99, 13.24], [3.82, 0.22, 14.12], [3.83, 4.25, 9.08], [5.31, 2.25, 8.48], [0.41, 3.64, 1.82], [3.28, 12.94, 3.91], [2.91, 13.75, 10.12], [10.58, 12.22, 11.54], [8.98, 1.34, 3.96], [3.19, 7.83, 10.84], [2.39, 11.84, 1.9], [7.89, 13.18, 7.12]], "Se": [[12.8, 11.47, 5.33], [10.6, 8.62, 12.84], [12.61, 0.36, 6.21], [0.99, 6.99, 0.83], [12.36, 7.84, 5.63], [9.05, 9.04, 9.34], [10.53, 3.11, 11.14], [0.86, 7.02, 11.16], [9.26, 8.36, 1.84], [2.26, 11.9, 5.91], [1.14, 8.03, 7.84], [6.43, 10.86, 4.5], [9.82, 2.35, 7.8], [9.66, 11.74, 6.35], [13.33, 5.05, 12.97], [3.81, 4.57, 4.66], [1.8, 4.58, 7.8], [9.54, 4.73, 3.07], [14.16, 1.43, 12.59], [8.94, 7.74, 5.3], [4.02, 8.71, 2.97], [6.31, 6.43, 2.85], [7.31, 3.87, 5.46], [9.0, 5.54, 13.86], [1.32, 6.81, 4.39], [12.91, 9.7, 2.1]], "Si": [[13.44, 2.99, 14.08], [4.71, 6.53, 9.39], [7.22, 0.27, 5.31], [6.06, 2.09, 6.21], [8.53, 6.72, 3.28], [8.64, 11.33, 4.36], [1.82, 8.18, 2.57], [0.79, 10.23, 2.72], [9.71, 9.36, 3.86], [3.41, 11.09, 12.24], [0.59, 1.66, 3.22], [0.62, 10.61, 5.0], [12.01, 9.65, 4.23], [5.87, 4.36, 3.73], [7.84, 14.24, 10.66], [10.04, 6.53, 12.06], [1.7, 2.46, 6.98], [10.75, 1.69, 5.74], [0.27, 8.38, 5.77], [13.83, 7.6, 9.46], [11.67, 5.04, 11.36], [4.06, 10.3, 1.29], [10.49, 9.84, 10.89], [3.93, 1.9, 1.58]], "Te": [[2.89, 3.76, 11.52], [12.21, 5.73, 8.94], [3.42, 8.93, 13.57], [11.51, 13.45, 9.43], [6.34, 2.57, 1.96], [3.21, 10.3, 9.83], [2.84, 4.07, 0.91], [11.17, 2.48, 0.85], [0.94, 0.91, 8.95], [6.92, 11.92, 10.45], [9.25, 13.15, 2.64], [6.11, 7.2, 7.43], [13.68, 14.04, 2.04], [1.07, 12.19, 12.43], [6.16, 6.71, 11.49], [6.37, 2.07, 10.96], [12.1, 3.84, 5.18], [4.42, 14.04, 7.91], [9.03, 13.94, 12.84], [6.35, 11.13, 0.52], [12.95, 10.02, 9.99], [8.12, 5.43, 8.18], [12.01, 11.87, 13.64]]}}, "density": {"method": "The volume that VASP's r²SCAN+rVV10 gave after the learned potential's quench.", "known_error": "It was about 4% under the measured density in 32 chalcogenide glasses and films.", "g_per_cm3": 4.34}, "thermal_conductivity": {"method": "Calculated by the harmonic theory of Allen and Feldman, in r²SCAN+rVV10 without spin, by our plane-wave PAW DFT code. That relaxed the cell's atoms again at its volume, to 0.003 eV/Å, and found its force constants by perturbation theory, at 300 eV and Γ. They were interpolated to 4×4×4 wavevectors, with the long-ranged forces of the Born charges. A mode's diffusivity sums its couplings to the others by the heat flux, and we gave that sum's delta function a Gaussian's standard deviation of 0.46 meV, which is four spacings of the lower half of the modes. The modes have Bose–Einstein statistics, and the structure is frozen at every temperature. Anharmonicity, the long free paths of sound waves, any electrons' heat and a film's interfaces are left out.", "known_error": "It usually reads low, and it failed its check on changes. For about 35 chalcogenide glasses and films at room temperature, it gave a median of about 0.75 of the measured value, and 0.6 to 1.15 for eight in ten. Most bulk selenides read about 0.7, as did Ge₂Sb₂Te₅, the best-measured film, while one laboratory's films and two Te-rich glasses mostly read high. It followed the changes among bulk Ge–Ga–Se glasses, but among like tellurides it did worse than assuming none. Other temperatures are unchecked, and many such glasses soften or crystallise below 600 K.", "at_300_k_w_per_m_k": 0.16, "along_x_y_and_z_at_300_k_w_per_m_k": [0.169, 0.151, 0.16], "by_temperature_w_per_m_k": {"100 K": 0.143, "150 K": 0.152, "200 K": 0.157, "250 K": 0.159, "300 K": 0.16, "400 K": 0.162, "500 K": 0.162, "600 K": 0.163}}, "dielectric_response": {"method": "Perturbation theory in r²SCAN+rVV10 by our DFT code, on one shifted k-point, with the ions' part from the harmonic modes at Γ. One soft mode can dominate that part in a cell.", "known_error": "These weren't checked against measurements, and defect levels in a quenched cell's gap can inflate them. In 99 chalcogenide cells the electronic constant was a median 6% above that of a method in VASP, and the static one 9%. In this cell, the program warned that the k-points may be too few for this response.", "electronic_dielectric_constant": 10.5, "static_dielectric_constant": 14.0, "mean_born_charges_e": {"Ge": 1.12, "Se": -1.64, "Si": 1.57, "Te": -1.1}}, "run_times": ["r²SCAN+rVV10 relaxation, perturbation theory with a field and Allen–Feldman sums in our DFT code (100 atoms): 876 s on 16 vCPUs (AMD EPYC)."]}